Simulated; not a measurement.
{"formula": "C15H6F4INO", "space_group": "P2_1", "property": "Bader charges", "method": {"name": "r²SCAN+rVV10, with Bader's analysis of the density", "program": "our DFT code", "known_error": "In our tests on over 100 crystals, our DFT code's and VASP's mean charges of an element differed by 0.01 e in the median, and by about 0.3 e at most, in perchlorates, where our DFT code's match a calculation with all the electrons."}, "notes": ["Sites are numbered by element in the order of the structure's list, and are given only where an element's atoms differ by 0.05 e or more.", "A Bader charge is not an oxidation state: in a salt it's usually smaller, and in an alloy it also counts how the atoms share the space.", "Our own script averages the atoms' charges, and gives any maximum of the density on a bond between two like atoms of a non-metal or metalloid to those atoms.", "The values leave out spin–orbit coupling.", "The remaining notes are on the crystal's structure and ground state.", "In a crystal of molecules, the gap in r²SCAN+rVV10 was typically 35 to 45% narrower than by G₀W₀ in our tests."], "structure": {"cell": {"a": 4.539, "b": 10.95, "c": 12.872, "beta": 90.36}, "sites": [["C", "2a", 0.0108, 0, 0.4791], ["C", "2a", 0.0129, 0.5955, 0.3517], ["C", "2a", 0.0689, 0.819, 0.963], ["C", "2a", 0.1055, 0.008, 0.5804], ["C", "2a", 0.205, 0.5809, 0.5604], ["C", "2a", 0.2219, 0.7912, 0.8735], ["C", "2a", 0.2244, 0.6749, 0.3871], ["C", "2a", 0.3091, 0.5792, 0.6649], ["C", "2a", 0.3257, 0.6852, 0.059], ["C", "2a", 0.323, 0.671, 0.4914], ["C", "2a", 0.3736, 0.253, 0.3705], ["C", "2a", 0.4389, 0.7009, 0.8781], ["C", "2a", 0.4626, 0.254, 0.4722], ["C", "2a", 0.4897, 0.6473, 0.975], ["C", "2a", 0.4935, 0.1667, 0.3023], ["H", "2a", 0.0647, 0.1002, 0.728], ["H", "2a", 0.1058, 0.9323, 0.4278], ["H", "2a", 0.276, 0.9467, 0.6079], ["H", "2a", 0.2131, 0.3176, 0.341], ["H", "2a", 0.3202, 0.7425, 0.3358], ["H", "2a", 0.3702, 0.3198, 0.5259], ["O", "2a", 0.3842, 0.168, 0.2004], ["N", "2a", 0.1174, 0.7683, 0.0538], ["I", "2a", 0.1721, 0.443, 0.7689], ["F", "2a", 0.1421, 0.4036, 0.0426], ["F", "2a", 0.166, 0.852, 0.7858], ["F", "2a", 0.306, 0.0609, 0.0148], ["F", "2a", 0.3777, 0.6341, 0.151]], "relaxed_in": "r²SCAN+rVV10", "starting_structure": "a measured one from the Crystallography Open Database"}, "values": {"mean_charges_e": {"C": 0.31, "H": 0.07, "O": -1.18, "N": -1.33, "I": 0.19, "F": -0.68}, "charges_of_unlike_sites_e": {"C1": -0.04, "C2": -0.03, "C3": 1.27, "C4": -0.03, "C5": 0.01, "C6": 0.65, "C7": -0.04, "C8": -0.22, "C9": 1.28, "C10": 0.0, "C11": 0.0, "C12": 0.67, "C13": -0.01, "C14": 0.66, "C15": 0.44}, "mean_basin_volumes_Å3": {"C": 9.3, "H": 6.5, "O": 12.9, "N": 16.3, "I": 43.6, "F": 15.5}}, "ground_state": {"method": "r²SCAN+rVV10", "program": "our DFT code", "energy_above_hull_meV_per_atom": 356, "magnetic_order": "none"}, "notes_on_the_results": {"notes": ["The basins leave out 2% of the cell, where the density is under 0.001 electrons per bohr³."]}, "run_times": {"this_property": ["Our DFT code, r²SCAN+rVV10 single point with Bader charges (56 atoms, 72 k-points): 1.9 min on 16 vCPUs (Intel Xeon)."]}}